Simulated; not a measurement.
{"material": "amorphous SiO₂/largely crystalline HfO₂ with an oxide layer of 50% Ba and 50% Li", "family": "dipole layers between amorphous silica and largely crystalline hafnia", "design": {"dopant": "Li", "codopant": "Ba", "share": 50}, "added_cations_1e14_per_cm2": {"Ba": 3.63, "Li": 3.63}, "method": "Learned potentials made this structure. NEP89 quenched the two films, and PET-MAD relaxed them, and then, with every mass set to 25 u, melted the middle of the stack at 5000 K, held it at 3200 K for 4.5 ps, cooled it to 1400 K in 9 ps and then to 100 K, and relaxed it. r²SCAN at 500 eV (PAW, Γ point, dipole correction) then relaxed it for up to 12 steps, towards 0.12 eV/Å. Atoms tagged 0 stayed where the potentials put them, and those tagged 2 moved as one body. The undoped stacks' and crystalline oxides' values were calculated beforehand in the DFT code, with the same PAW files. A threshold shift is the vacuum step of a blank, which is the same stack with a layer of HfO₂, less this stack's.", "check_against_measurements": "This method missed its check: for six elements, differences between mean shifts were 0.32 V off, where 0.25 was allowed and predicting no change gives 0.44. That supports a large change's direction, and not its size. The other quantities are unchecked. No measured shift was compared for Ba. No measured shift was compared for Li.", "limits": "There is no silicon channel, gate metal or fixed charge, and the layer was put at the interface by hand. The potentials have no explicit long-range electrostatics. PET-MAD's energies favour large dipoles more than r²SCAN's do, so it probably exaggerates differences between layers. The slab's free faces can set its gap. The melt's height is fixed by an assumed volume for each oxide, which the added thickness mostly repeats.", "note": "This is one small glass. Its step scatters from glass to glass by 0.6 to 1.2 V, depending on the layer, so only the mean of many is a prediction. A state's shares are as the DFT code divides it among the atoms, and another division would give other shares.", "zero_of_the_shifts": "The blank only adds HfO₂ to HfO₂, which should shift nothing, yet its vacuum step lies 0.26 ± 0.05 V from that of the stack with no layer, for an unknown cause. So the zero of these shifts is unsure by about that much, and those from the blank were mostly more negative than the measured ones.", "threshold_shift_of_all_cells_V": {"mean": -1.158, "standard_error": 0.077, "cells": 126, "mean_from_the_stack_with_no_layer": -0.893}, "r2SCAN": {"vacuum_step_hafnia_less_silica_eV": -0.729, "slab_gap_eV": 4.073, "highest_filled_state_shares": {"O": 0.95, "Si": 0.0, "Hf": 0.04, "Li": 0.0, "Ba": 0.01}, "lowest_empty_state_shares": {"O": 0.55, "Si": 0.03, "Hf": 0.2, "Li": 0.13, "Ba": 0.09}, "threshold_shift_V": -0.637, "largest_force_left_eV_per_angstrom": 0.077, "dopants": {"Ba": {"effective_coordination_number": 6.38, "oxygen_bond_angstrom": 2.754, "share_of_its_oxygens_on_Si": 0.42, "share_of_its_oxygens_on_Hf": 0.62}, "Li": {"effective_coordination_number": 2.72, "oxygen_bond_angstrom": 1.914, "share_of_its_oxygens_on_Si": 0.64, "share_of_its_oxygens_on_Hf": 0.36}}, "Si_O_Si_bridges": 43, "oxygens_on_one_Si": 10, "O_O_bonds": 0}, "structure_from_the_learned_potentials": {"cell_angstrom": [10.5, 10.5, 29.0], "elements": "O O O O O Si Si O Si Si Si Si O O O O O O Si O O O Si O Si Si O Si Si O O O O O O Si O O O O Si O O O O Si Si Si O O O Si Si Si O O O O O O O Si O O O Si O O Si Si O O Hf O O O Hf Hf O O O O Hf O O Hf O O Hf O Hf O O O Hf O O O O O Hf Hf O O O O O O O Hf O O O O O O O Hf Hf Hf Hf O O O O O Hf O O Hf Hf O O Hf Hf O O Hf Hf O Hf Hf O O O Li Li Li Ba O O Li O O Ba Ba O Ba", "tags": "00011101110100101100001110110011101000110001010010101100001001111000111112211211212111211122221112222112222221121112112221112222221211211211122111111111111111", "positions_angstrom": [[0.65, 7.372, 8.848], [7.923, 1.244, 9.077], [8.606, 9.774, 6.064], [10.243, 2.225, 13.527], [4.751, 1.895, 11.894], [6.761, 6.576, 10.213], [7.054, 9.508, 6.506], [6.884, 7.84, 11.221], [7.859, 2.838, 9.405], [8.32, 8.45, 11.794], [3.577, 5.791, 7.439], [4.75, 0.278, 11.551], [9.646, 9.429, 8.371], [1.666, 3.479, 5.512], [9.251, 7.908, 10.554], [0.365, 2.667, 7.61], [0.036, 5.156, 10.897], [5.142, 6.236, 10.294], [6.63, 6.561, 7.242], [2.725, 1.775, 7.133], [2.504, 6.864, 6.839], [7.392, 6.573, 8.686], [1.191, 2.184, 12.896], [1.05, 1.292, 11.502], [9.513, 6.134, 13.586], [6.426, 0.661, 8.814], [5.676, 0.274, 10.185], [9.04, 4.631, 11.262], [10.016, 9.482, 6.803], [9.395, 3.806, 5.739], [8.902, 3.116, 10.647], [7.742, 5.404, 10.751], [5.398, 6.053, 17.704], [0.58, 0.2, 6.62], [3.776, 2.709, 16.318], [1.262, 1.297, 7.623], [8.175, 3.65, 8.052], [7.003, 2.709, 5.813], [6.37, 3.089, 10.0], [8.776, 7.472, 13.074], [0.353, 3.848, 6.463], [1.536, 0.612, 9.052], [5.041, 6.431, 7.53], [4.027, 3.961, 10.705], [3.737, 4.37, 6.693], [3.31, 7.941, 18.734], [5.783, 1.675, 6.122], [3.136, 2.977, 6.128], [8.933, 4.755, 12.887], [4.432, 2.27, 5.395], [3.25, 10.357, 10.993], [7.929, 3.869, 6.465], [3.687, 5.47, 10.292], [1.756, 0.162, 10.57], [6.676, 9.743, 8.079], [6.801, 7.912, 6.337], [5.627, 1.62, 7.756], [6.175, 0.134, 5.68], [2.024, 0.685, 17.791], [0.434, 5.36, 7.08], [0.163, 8.031, 6.387], [10.332, 8.546, 9.577], [2.417, 1.812, 13.857], [6.022, 3.978, 12.544], [5.109, 10.07, 12.903], [0.928, 6.899, 7.293], [2.892, 5.455, 8.87], [7.207, 5.324, 6.355], [5.376, 3.262, 11.287], [1.265, 5.264, 11.979], [2.589, 6.005, 11.387], [0.773, 9.372, 10.625], [6.66, 2.049, 17.685], [1.528, 0.082, 21.592], [10.272, 8.188, 23.602], [6.777, 6.24, 19.952], [6.656, 7.598, 18.373], [3.275, 1.499, 22.076], [8.16, 6.324, 17.78], [3.352, 1.183, 20.0], [6.777, 0.129, 23.547], [7.946, 8.992, 17.65], [10.273, 6.748, 22.079], [8.543, 1.069, 17.942], [9.528, 3.006, 16.341], [8.822, 5.348, 19.535], [5.024, 7.862, 21.789], [6.709, 1.104, 15.936], [1.432, 10.392, 19.457], [8.436, 9.988, 12.11], [5.025, 9.335, 23.177], [8.536, 5.334, 21.593], [3.274, 0.13, 23.549], [8.521, 7.86, 21.791], [4.667, 4.537, 16.395], [10.398, 6.509, 19.942], [8.075, 3.667, 18.476], [6.771, 8.188, 23.605], [5.024, 2.614, 21.785], [6.776, 5.378, 23.548], [5.025, 4.085, 23.176], [3.286, 2.395, 18.32], [1.366, 3.084, 18.212], [10.277, 5.379, 23.552], [3.275, 5.38, 23.55], [3.275, 8.19, 23.603], [8.536, 0.082, 21.593], [1.527, 5.332, 21.593], [10.277, 0.128, 23.55], [8.47, 10.18, 19.429], [3.152, 3.898, 19.963], [8.525, 2.611, 21.79], [5.26, 3.409, 18.452], [10.281, 9.285, 19.168], [10.232, 3.894, 20.003], [1.524, 7.86, 21.792], [3.339, 6.627, 19.783], [1.438, 4.911, 19.332], [3.273, 6.75, 22.078], [6.772, 6.749, 22.079], [1.525, 9.335, 23.178], [4.046, 4.958, 14.624], [3.09, 9.172, 19.797], [6.686, 3.904, 16.116], [5.029, 0.086, 21.592], [10.277, 2.938, 23.6], [8.525, 9.334, 23.178], [6.773, 2.939, 23.602], [1.528, 2.611, 21.789], [1.527, 4.084, 23.177], [9.921, 2.617, 18.408], [3.277, 2.938, 23.602], [4.933, 0.88, 17.915], [4.74, 5.071, 19.448], [6.774, 1.501, 22.077], [0.636, 6.106, 13.251], [10.284, 1.213, 19.904], [8.528, 4.084, 23.177], [5.018, 10.271, 19.56], [6.73, 1.136, 19.798], [8.496, 4.67, 16.566], [10.276, 1.498, 22.076], [5.026, 5.335, 21.591], [6.742, 9.041, 19.862], [1.675, 3.778, 12.492], [3.668, 3.28, 13.44], [9.558, 0.714, 11.322], [7.97, 10.416, 16.506], [1.391, 3.912, 15.569], [2.214, 7.815, 17.628], [9.317, 5.928, 15.161], [5.297, 5.41, 13.384], [10.347, 5.088, 17.767], [3.086, 4.882, 17.705], [4.125, 0.293, 15.266], [7.717, 2.076, 13.798], [4.788, 8.527, 18.222], [10.324, 7.74, 17.116]]}, "structure_after_r2SCAN": {"cell_angstrom": [10.5, 10.5, 29.0], "elements": "O O O O O Si Si O Si Si Si Si O O O O O O Si O O O Si O Si Si O Si Si O O O O O O Si O O O O Si O O O O Si Si Si O O O Si Si Si O O O O O O O Si O O O Si O O Si Si O O Hf O O O Hf Hf O O O O Hf O O Hf O O Hf O Hf O O O Hf O O O O O Hf Hf O O O O O O O Hf O O O O O O O Hf Hf Hf Hf O O O O O Hf O O Hf Hf O O Hf Hf O O Hf Hf O Hf Hf O O O Li Li Li Ba O O Li O O Ba Ba O Ba", "tags": "00011101110100101100001110110011101000110001010010101100001001111000111112211211212111211122221112222112222221121112112221112222221211211211122111111111111111", "positions_angstrom": [[0.65, 7.372, 8.848], [7.923, 1.244, 9.077], [8.606, 9.774, 6.064], [10.147, 1.944, 13.356], [4.719, 1.883, 11.873], [6.752, 6.572, 10.216], [7.054, 9.508, 6.506], [6.864, 7.853, 11.205], [7.876, 2.828, 9.404], [8.293, 8.402, 11.845], [3.577, 5.791, 7.439], [4.763, 0.264, 11.542], [9.646, 9.429, 8.371], [1.666, 3.479, 5.512], [9.249, 7.956, 10.587], [0.365, 2.667, 7.61], [0.029, 5.206, 10.878], [5.136, 6.214, 10.295], [6.63, 6.561, 7.242], [2.725, 1.775, 7.133], [2.504, 6.864, 6.839], [7.392, 6.573, 8.686], [1.156, 2.139, 12.894], [1.19, 1.244, 11.512], [9.498, 6.04, 13.588], [6.426, 0.661, 8.814], [5.719, 0.269, 10.202], [9.047, 4.63, 11.236], [10.016, 9.482, 6.803], [9.395, 3.806, 5.739], [8.937, 3.145, 10.594], [7.743, 5.43, 10.788], [5.358, 5.864, 17.671], [0.58, 0.2, 6.62], [3.753, 2.537, 16.319], [1.262, 1.297, 7.623], [8.175, 3.65, 8.052], [7.003, 2.709, 5.813], [6.387, 3.078, 10.016], [8.715, 7.351, 13.076], [0.353, 3.848, 6.463], [1.536, 0.612, 9.052], [5.041, 6.431, 7.53], [4.014, 3.924, 10.654], [3.737, 4.37, 6.693], [3.237, 7.741, 18.728], [5.783, 1.675, 6.122], [3.136, 2.977, 6.128], [8.978, 4.657, 12.866], [4.432, 2.27, 5.395], [3.31, 10.273, 10.933], [7.929, 3.869, 6.465], [3.683, 5.447, 10.293], [1.808, 0.119, 10.544], [6.676, 9.743, 8.079], [6.801, 7.912, 6.337], [5.627, 1.62, 7.756], [6.175, 0.134, 5.68], [1.952, 0.486, 17.781], [0.434, 5.36, 7.08], [0.163, 8.031, 6.387], [10.333, 8.552, 9.584], [2.336, 1.815, 13.92], [5.974, 3.967, 12.54], [5.137, 10.1, 12.917], [0.928, 6.899, 7.293], [2.892, 5.455, 8.87], [7.207, 5.324, 6.355], [5.358, 3.252, 11.271], [1.236, 5.248, 11.982], [2.596, 5.945, 11.418], [0.826, 9.333, 10.618], [6.611, 1.832, 17.707], [1.468, -0.133, 21.568], [10.212, 7.972, 23.578], [6.713, 6.029, 19.927], [6.602, 7.391, 18.356], [3.215, 1.284, 22.052], [8.101, 6.117, 17.755], [3.295, 0.974, 19.977], [6.716, -0.086, 23.523], [7.874, 8.798, 17.624], [10.213, 6.532, 22.055], [8.51, 0.855, 17.901], [9.527, 2.836, 16.28], [8.763, 5.129, 19.506], [4.963, 7.647, 21.764], [6.633, 0.935, 15.938], [1.358, 10.182, 19.445], [8.421, 9.899, 12.312], [4.964, 9.12, 23.153], [8.475, 5.119, 21.569], [3.214, -0.085, 23.524], [8.461, 7.645, 21.767], [4.666, 4.352, 16.379], [10.336, 6.289, 19.923], [8.047, 3.45, 18.412], [6.71, 7.973, 23.581], [4.964, 2.398, 21.761], [6.716, 5.163, 23.524], [4.964, 3.87, 23.152], [3.229, 2.2, 18.313], [1.328, 2.91, 18.164], [10.217, 5.164, 23.528], [3.214, 5.165, 23.526], [3.215, 7.975, 23.579], [8.475, -0.133, 21.569], [1.466, 5.117, 21.569], [10.216, -0.087, 23.526], [8.407, 9.974, 19.405], [3.099, 3.691, 19.939], [8.464, 2.396, 21.766], [5.236, 3.22, 18.433], [10.212, 9.071, 19.17], [10.174, 3.672, 19.955], [1.464, 7.645, 21.768], [3.274, 6.427, 19.765], [1.368, 4.71, 19.33], [3.213, 6.535, 22.054], [6.712, 6.534, 22.055], [1.464, 9.12, 23.154], [3.983, 4.804, 14.63], [3.022, 8.966, 19.795], [6.659, 3.76, 16.034], [4.969, -0.129, 21.568], [10.216, 2.723, 23.576], [8.465, 9.119, 23.154], [6.712, 2.724, 23.577], [1.467, 2.396, 21.764], [1.467, 3.869, 23.153], [9.893, 2.396, 18.349], [3.216, 2.723, 23.578], [4.868, 0.672, 17.906], [4.68, 4.873, 19.42], [6.713, 1.286, 22.053], [0.622, 6.107, 13.251], [10.235, 1.01, 19.877], [8.468, 3.869, 23.153], [4.945, 10.05, 19.541], [6.683, 0.928, 19.757], [8.473, 4.476, 16.52], [10.216, 1.282, 22.052], [4.965, 5.12, 21.567], [6.684, 8.835, 19.847], [1.549, 3.746, 12.516], [3.65, 3.178, 13.463], [9.831, 0.528, 12.025], [7.902, 10.222, 16.469], [1.398, 3.88, 15.615], [2.139, 7.628, 17.622], [9.309, 5.79, 15.155], [5.217, 5.345, 13.411], [10.299, 4.916, 17.747], [3.078, 4.702, 17.705], [4.038, 0.16, 15.297], [7.557, 1.892, 13.755], [4.718, 8.31, 18.224], [10.239, 7.574, 17.102]]}, "run_times": ["melt and quench of 2 cells with the learned potential PET-MAD, 64 runs (158 atoms): 1,966 to 4,964 s each on 4 vCPUs (AMD EPYC, Intel Xeon).", "r²SCAN relaxation, 126 runs (158 atoms): 101 to 1,729 s each on 16 vCPUs (AMD EPYC, Intel Xeon).", "HSE06 single point, 4 runs (158 atoms): 410 to 620 s each on 16 vCPUs (AMD EPYC)."]}